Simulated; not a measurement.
{"formula": "Au6ZnAl", "space_group": "P-6m2", "property": "orbital make-up of the electronic states", "method": {"name": "r²SCAN, with Löwdin's projections of the states", "program": "our DFT code", "known_error": "In our tests on 61 crystals, our DFT code and VASP agreed within 0.05 eV on a centre and 1 point on a share nine times in ten, but another choice of orbitals often changes a share by 10 to 60% of itself, and typically moves a centre by 0.1 eV, or by 0.3 for an early metal's d and 0.7 for a metal's p."}, "notes": ["Our DFT code projects the states on free atoms' orbitals, made orthogonal by Löwdin's method, and our own script averages over energy, so counts and shares are approximate.", "A shell's centre is the mean energy of the middle 80% of its filled states, over all its element's atoms, and its marks are the means around their 10% and 90% points. Its count includes its share of the bonds, so a formally empty shell has one too.", "In our tests against measurement (in arXiv:1505.05245 and arXiv:2007.11150), r²SCAN put the d states of Zn and Cd 1.6 to 3.2 eV too high.", "Energies are from the Fermi level, and states are counted down to −12 eV, or −17 for Zn 3d and Al 3p. A shell may have gaps between its marks, so its centre is a mean and needn't be a level. Weight in a distant band can pull a mark far out, and the centre too.", "Densities of states are of both spins, and are converged to about 5%, except beside narrow peaks and in dips. Those at the Fermi level are averaged over about 0.1 eV, so beside a steep edge they take in its tail.", "These states are calculated without spin–orbit coupling, which would split Au 5d."], "caution": "Some of these results are doubtful; see the notes after them.", "structure": {"cell": {"a": 5.73, "c": 4.692}, "sites": [["Au", "3j", 0.4967, 0.5033, 0], ["Au", "3k", 0.836, 0.164, 0.5], ["Zn", "1a", 0, 0, 0], ["Al", "1d", "1/3", "2/3", 0.5]], "relaxed_in": "r²SCAN", "starting_structure": "a calculated one from the Open Quantum Materials Database"}, "values": {"filled_shells": {"Au 5d": {"electrons_per_atom": 9.7, "centre_eV": -4.9, "lower_mark_eV": -6.9, "upper_mark_eV": -2.9}, "Zn 3d": {"electrons_per_atom": 10.0, "centre_eV": -7.9, "lower_mark_eV": -8.1, "upper_mark_eV": -6.9}, "Al 3p": {"electrons_per_atom": 2.6, "centre_eV": -4.45, "lower_mark_eV": -8.1, "upper_mark_eV": -0.6}}, "states_at_the_fermi_level_per_eV_per_atom": 0.29, "mean_states_per_eV_per_atom_in_ranges_from_the_fermi_level": {"−1.5 to 0 eV": 0.28, "−0.3 to 0 eV": 0.27, "0 to 0.3 eV": 0.28, "0 to 1.5 eV": 0.28}, "shares_at_the_fermi_level_percent": {"Au 5d": 23, "Al 3p": 17, "the rest": 60}, "states_at_the_fermi_level_per_eV_per_atom_of_its_element": {"Au 5d": 0.088, "Zn 3d": 0.004, "Al 3p": 0.4}}, "ground_state": {"method": "r²SCAN", "program": "our DFT code", "energy_above_hull_meV_per_atom": 40, "magnetic_order": "none"}, "notes_on_the_results": {"notes": ["Within 1.5 eV of the Fermi level the density of states, per eV and atom and averaged over about 0.1 eV, is highest (0.37) at −0.85 eV. Within 1.5 eV of the Fermi level it is lowest (0.20) at −1.25 eV.", "The rest of the states lies in shells that aren't named, such as most elements' outer s, or in no orbital, as between the atoms. At the Fermi level it is so large that the named shells are a poor description. Most metals' empty p shells aren't projected on, so their neighbours' counts and shares take in part of that weight."]}, "run_times": {"this_property": ["Our DFT code, r²SCAN single point with density of states (8 atoms, 392 k-points, 2,366-point k-mesh for the density of states): 48 s on 4 vCPUs (AMD EPYC)."]}}